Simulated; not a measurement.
{"formula": "LaWN3", "space_group": "C2/c", "property": "relaxed structure and formation energy", "method": {"name": "r²SCAN", "program": "our DFT code", "known_error": "On compounds other than oxides and halides in our tests, it missed measured formation enthalpies by 0.06 eV per atom and volumes by 1.6% on average. Its competing phases and elements may have used any of our builds. Put on one zero, their energies agreed within 0.13 meV per atom in nine of ten, but about one magnetic run in fifty ended in another state."}, "notes": ["A learned potential took the relaxation's first steps, and DFT finished it. No distortion of lower symmetry was looked for, except any that an order of spins or orbitals brings, so the crystal may be unstable against one.", "The values with spin–orbit coupling rest on a further run, with no atom moved. All the others leave it out. In our tests on six compounds, our DFT code and VASP differed by 0.01 eV per atom on average in the coupling's effect on the formation energy.", "The hull is built from a list of measured and predicted phases of these elements, in the same method. Most of those were relaxed by a learned potential and then loosely by DFT, which in a few left the potential's cell as it was.", "In our tests the cohesive energies of 22 transition metals missed by 0.4 eV per atom on average, and a compound carries its elements' errors in proportion.", "A label such as La1 counts that element's sites, in the structure's order.", "The formation energy is relative to double hcp La, bcc W and N₂ molecules.", "The gap in r²SCAN is typically 20 to 30% too narrow, by our tests."], "values": {"formation_energy_eV_per_atom": -1.186, "energy_above_hull_meV_per_atom": 34, "cohesive_energy_eV_per_atom": 6.44, "band_gap_eV": 2.72, "gap_is_direct": false, "least_direct_gap_eV": 2.76, "density_g_per_cm3": 7.31, "volume_Å3_per_atom": 16.57, "magnetic_order": "none", "formation_energy_with_spin_orbit_eV_per_atom": -1.175, "band_gap_with_spin_orbit_eV": 2.69, "least_direct_gap_with_spin_orbit_eV": 2.72, "dimensions_of_bonding": 3, "is_polar": false, "nearest_neighbours_Å": {"W–N": 1.79, "La–N": 2.43}, "neighbours": {"La1": "6 N (2 at 2.43, 2 at 2.49 and 2 at 2.59 Å), 4 W (2 at 3.67 and 2 at 3.71 Å) and 4 La (2 at 3.69 and 2 at 3.85 Å) [LaN₆ octahedron, angles 73 to 100°]", "La2": "8 N at 2.52 to 3.16 Å, 4 W (2 at 3.43 and 2 at 3.62 Å) and 2 La at 3.85 Å", "W": "4 N at 1.79 to 1.95 Å, 4 La at 3.43 to 3.71 Å and 2 W at 3.64 Å [WN₄ tetrahedron, angles 101 to 112°]", "N1": "1 W at 1.83 Å and 3 La (1 at 2.49, 1 at 2.54 and 1 at 2.59 Å)", "N2": "1 W at 1.79 Å and 2 La at 2.43 and 2.52 Å", "N3": "2 W at 1.91 and 1.95 Å (141° apart) and 2 La at 2.84 and 3.16 Å"}, "lowest_mixture_of_other_formulas": [{"formula": "La2WN4", "space_group": "Fddd", "share_of_atoms": 0.7, "formation_energy_eV_per_atom": -1.408, "structure_is_by_analogy": true}, {"formula": "W2N3", "space_group": "Cm", "share_of_atoms": 0.25, "formation_energy_eV_per_atom": -0.562, "structure_is_from": "the Materials Project"}, {"formula": "N2", "space_group": "Pa-3", "share_of_atoms": 0.05, "formation_energy_eV_per_atom": -0.016, "structure_is_from": "the Materials Project"}], "energy_above_that_mixture_meV_per_atom": -59}, "measured": ["Measured on LaWN3 (R3c): band gap 1.2 eV (powder).", "Measured on LaWN3 (R3c): smallest direct gap 2.2 eV (powder)."], "structure": {"cell": {"a": 10.86, "b": 10.145, "c": 6.332, "beta": 108.14}, "sites": [["La", "4e", 0, 0.0938, 0.25], ["La", "4e", 0, 0.69, 0.25], ["W", "8f", 0.2087, 0.4114, 0.2516], ["N", "8f", 0.1152, 0.1111, 0.6553], ["N", "8f", 0.1323, 0.2587, 0.1458], ["N", "8f", 0.1518, 0.4799, 0.4934]], "relaxed_in": "r²SCAN", "before_relaxation": {"source": "a calculated one from the Alexandria database", "space_group": "C2/c", "cell": {"a": 10.962, "b": 10.178, "c": 6.413, "beta": 109}, "sites": [["La", "4e", 0, 0.0938, 0.25], ["La", "4e", 0, 0.6934, 0.25], ["W", "8f", 0.2087, 0.412, 0.2477], ["N", "8f", 0.1138, 0.1109, 0.6545], ["N", "8f", 0.131, 0.2573, 0.1458], ["N", "8f", 0.1518, 0.4838, 0.4848]]}}, "notes_on_the_results": {"notes": ["Through its 6 N, La1 shares edges with 5 La, and corners with 6 W. Through its 8 N, La2 shares edges with 5 La and 4 W, and corners with 4 W. Through its 4 N, W shares edges with 2 La, and corners with 5 La and 2 W (W–N–W 141°).", "The crystal lies 34 meV per atom above another structure of this formula, one from the Materials Project in space group R3c. That structure has a formation energy of −1.220 eV per atom and 13.0 Å³ per atom, and is listed with 10 atoms in its primitive cell. On its own mesh of k-points, that structure's gap is 1.5 eV in r²SCAN.", "No moments survive from a start with parallel spins.", "The band gap is indirect, from the zone-boundary point k = (0.5, 0.5, 0) to a point near k = (0.82, 0, −0.13). The least direct gap lies at a point near k = (0.82, 0, −0.13). Here k is in the reciprocal axes of the conventional cell."]}, "run_times": {"relaxation_and_ground_state": ["The learned potential PET-MAD, first guess at the structure, which DFT may not use (20 atoms): 11 s on 4 vCPUs (AMD EPYC).", "Our DFT code, r²SCAN single point, 2 runs (20 atoms): 9 s (18 k-points) and 29 s (36 k-points, spin-polarised) on 4 vCPUs (Intel Xeon).", "Our DFT code, r²SCAN single point (20 atoms, 120 k-points): 18 s on 16 vCPUs (Intel Xeon).", "Our DFT code, r²SCAN relaxation (20 atoms, 36 k-points, 7 steps): 13 s on 16 vCPUs (Intel Xeon).", "Our DFT code, r²SCAN single point with band energies, 2 runs (20 atoms, 36 k-points): 14 s (bands at 41 k-points) and 27 s (bands at 81 k-points) on 16 vCPUs (Intel Xeon).", "Our DFT code, r²SCAN+SOC single point with band energies (20 atoms, 18 k-points, bands at 12 k-points): 22 s on 16 vCPUs (Intel Xeon).", "Together these used 28 vCPU-minutes."]}}